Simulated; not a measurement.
{"formula": "Mg3Ti2Al18", "space_group": "Fd-3m", "property": "phonon spectrum", "method": {"name": "harmonic phonons by finite displacements in r²SCAN", "program": "The DFT code for the forces and phonopy 4.13 for the interpolation, with our own scripts for the force constants and sums", "known_error": "In our tests on crystals that r²SCAN makes metals without moments, the entropy at 298 K was typically 2% from the measured one and at worst 13% too low (13 crystals), the highest optical frequency at Γ, without any longitudinal shift, typically 4% and at worst 14% (14), and the zone's boundary wasn't tested."}, "notes": ["The force constants are from frozen waves at 3 distinct wavevectors, on a superlattice that is at least 20 Å across.", "The electrons are smeared by 0.15 eV, which weakens any anomaly that comes from the Fermi surface.", "The sums over the modes are given whether or not the crystal survives to each temperature, and leave out anharmonicity, thermal expansion and the electrons' part.", "The k-points can move a metal's low modes far: in our tests a denser mesh raised one by half in one metal, and made a large imaginary one real in another.", "An instability that the Fermi surface causes between the calculated wavevectors could be missed, as could a weak one to a uniform strain.", "The Debye temperature is that of a Debye spectrum with the same mean frequency, and can lie far from the usual one, which rests on the sound waves.", "The dispersion's lines are in the reciprocal axes of the conventional cell, and run from Γ up to the wave that doubles the primitive cell. A point with * is interpolated, which is least sure for the lowest branches, and can make a real mode imaginary. Only the lowest and the highest modes are listed, and … stands for the rest."], "values": {"has_imaginary_modes": false, "highest_frequency_cm-1": 448, "optical_frequencies_at_gamma_cm-1": [103, 103, 103, 120, 120, 120, 125, 125, 125, 131, 131, 131, 133, 141, 141, 141, 148, 148, 148, 148, 154, 154, 154, 155, 155, 161, 161, 161, 163, 163, 163, 164, 164, 164, 175, 175, 175, 178, 178, 178, 181, 181, 181, 190, 190, 190, 198, 198, 198, 199, 199, 199, 206, 206, 206, 208, 208, 208, 219, 219, 219, 222, 222, 222, 234, 234, 234, 234, 234, 234, 238, 238, 238, 243, 244, 244, 244, 246, 246, 246, 251, 251, 251, 256, 257, 257, 257, 257, 257, 259, 259, 266, 266, 266, 275, 275, 275, 275, 282, 282, 282, 289, 298, 298, 298, 300, 300, 309, 309, 311, 311, 316, 316, 316, 324, 324, 324, 342, 342, 342, 357, 360, 360, 360, 364, 368, 394, 394, 394, 405, 405, 405, 448, 448, 448], "frequencies_at_zone_boundary_cm-1": {"L": [70, 70, 83, 83, 104, 112, 118, 118, 127, 128, 129, 129, 129, 129, 134, 136, 136, 140, 141, 144, 144, 147, 147, 151, 155, 155, 158, 159, 159, 159, 160, 160, 160, 161, 164, 164, 171, 171, 173, 173, 178, 178, 178, 188, 189, 189, 189, 190, 190, 193, 193, 197, 197, 198, 201, 201, 204, 204, 208, 208, 208, 208, 209, 211, 223, 223, 223, 227, 227, 227, 229, 230, 235, 235, 237, 238, 238, 243, 243, 245, 245, 248, 250, 251, 251, 251, 251, 255, 255, 255, 257, 257, 259, 264, 264, 272, 272, 273, 280, 280, 280, 280, 280, 284, 284, 288, 288, 291, 299, 304, 306, 306, 307, 315, 315, 318, 318, 330, 330, 332, 332, 342, 348, 350, 353, 356, 361, 380, 380, 392, 392, 401, 401, 405, 424, 437, 446, 446], "X": [78, 78, 99, 99, 105, 105, 114, 114, 115, 115, 132, 132, 135, 135, 136, 136, 139, 139, 140, 140, 144, 144, 150, 150, 153, 153, 154, 154, 154, 154, 162, 162, 171, 171, 172, 172, 173, 173, 173, 173, 175, 175, 180, 180, 184, 184, 188, 188, 194, 194, 196, 196, 198, 198, 200, 200, 201, 201, 204, 204, 207, 207, 219, 219, 220, 220, 227, 227, 227, 227, 228, 228, 229, 229, 230, 230, 241, 241, 243, 243, 248, 248, 248, 248, 253, 253, 256, 256, 256, 256, 261, 261, 266, 266, 270, 270, 275, 275, 276, 276, 279, 279, 284, 284, 288, 288, 290, 290, 290, 290, 304, 304, 306, 306, 328, 328, 332, 332, 334, 334, 336, 336, 337, 337, 354, 354, 373, 373, 388, 388, 397, 397, 405, 405, 431, 431, 444, 444]}, "dispersion_cm-1": {"(ζ, 0, 0)": {"ζ = 0": [0, 0, 0, 103, 103, 103, 120, 120, 120, 125, 125, 125, 131, 131, 131, 133, 141, 141, 141, 148, 148, 148, 148, 155, 155, 155, 155, 155, 161, 161, 161, 163, 163, 163, 164, 164, 164, 175, 175, 175, "…", 364, 368, 394, 394, 394, 405, 405, 405, 448, 448, 448], "ζ = 1/2*": [50, 50, 82, 101, 101, 107, 112, 112, 116, 121, 124, 131, 131, 132, 132, 136, 140, 140, 143, 144, 147, "…", 400, 405, 405, 411, 444, 446, 446], "ζ = 1": [78, 78, 99, 99, 105, 105, 114, 114, 115, 115, 132, 132, 135, 135, 136, 136, 139, 139, 140, 140, 144, 144, 150, 150, 153, 153, 154, 154, 154, 154, "…", 388, 388, 397, 397, 405, 405, 431, 431, 444, 444]}, "(ζ, ζ, 0)": {"ζ = 0": [0, 0, 0, 103, 103, 103, 120, 120, 120, 125, 125, 125, 131, 131, 131, 133, 141, 141, 141, 148, 148, 148, 148, 155, 155, 155, 155, 155, 161, 161, 161, 163, 163, 163, 164, 164, 164, 175, 175, 175, "…", 364, 368, 394, 394, 394, 405, 405, 405, 448, 448, 448], "ζ = 1/2*": [66, 69, 91, 99, 101, 104, 105, 119, 122, 126, 126, 127, 127, 133, 136, "…", 405, 421, 440, 445, 446], "ζ = 1": [78, 78, 99, 99, 105, 105, 114, 114, 115, 115, 132, 132, 135, 135, 136, 136, 139, 139, 140, 140, 144, 144, 150, 150, 153, 153, 154, 154, 154, 154, "…", 388, 388, 397, 397, 405, 405, 431, 431, 444, 444]}, "(ζ, ζ, ζ)": {"ζ = 0": [0, 0, 0, 103, 103, 103, 120, 120, 120, 125, 125, 125, 131, 131, 131, 133, 141, 141, 141, 148, 148, 148, 148, 155, 155, 155, 155, 155, 161, 161, 161, 163, 163, 163, 164, 164, 164, 175, 175, 175, "…", 364, 368, 394, 394, 394, 405, 405, 405, 448, 448, 448], "ζ = 1/4*": [42, 42, 73, 98, 98, 107, 114, 117, 117, 126, 126, 128, 130, 130, 130, 137, 141, 142, 142, 144, 144, 149, 149, "…", 403, 403, 405, 410, 444, 447, 447], "ζ = 1/2": [70, 70, 83, 83, 104, 112, 118, 118, 127, 128, 129, 129, 129, 129, 134, 136, 136, 140, 141, 144, 144, 147, 147, 151, "…", 401, 401, 405, 424, 437, 446, 446]}}, "density_of_states": {"bin_width_cm-1": 25, "percent_of_modes": [0, 0, 1, 2, 4, 10, 12, 11, 9, 12, 11, 8, 5, 5, 3, 3, 2, 2]}, "mean_frequency_cm-1": 233, "mean_frequency_by_element_cm-1": {"Mg": 169, "Ti": 299, "Al": 237}, "debye_temperature_of_the_mean_frequency_K": 447, "widest_gap_cm-1": 0, "zero_point_energy_meV_per_atom": 43.4, "vibrational_free_energy_meV_per_atom": {"50 K": 43, "100 K": 42, "200 K": 30, "298 K": 8, "600 K": -99, "1000 K": -299}, "vibrational_entropy_J_per_K_mol_atoms": {"50 K": 1.0, "100 K": 5.8, "200 K": 16.8, "298 K": 25.2, "600 K": 41.6, "1000 K": 54.1}, "isochoric_heat_capacity_J_per_K_mol_atoms": {"50 K": 3.2, "100 K": 11.4, "200 K": 19.6, "298 K": 22.3, "600 K": 24.2, "1000 K": 24.7}, "isochoric_specific_heat_at_298_K_J_per_g_K": 0.782, "mean_on_site_force_constant_N_per_m": {"Mg": 44, "Ti": 273, "Al": 100}, "rms_displacement_along_one_axis_at_298_K_Å": {"Mg": 0.121, "Ti": 0.059, "Al": 0.09}, "rms_displacement_along_one_axis_at_0_K_Å": {"Mg": 0.067, "Ti": 0.037, "Al": 0.055}}, "structure": {"origin_choice": 2, "cell": {"a": 14.657}, "sites": [["Mg", "8a", 0.125, 0.125, 0.125], ["Mg", "16c", 0, 0, 0], ["Ti", "16d", 0.5, 0.5, 0.5], ["Al", "48f", 0.4865, 0.125, 0.125], ["Al", "96g", 0.0589, 0.0589, 0.3253]], "relaxed_in": "r²SCAN", "starting_structure": "a calculated one from the Materials Project"}, "ground_state": {"method": "r²SCAN", "program": "dft", "energy_above_hull_meV_per_atom": 0, "magnetic_order": "none"}, "notes_on_the_results": {"notes": ["The zone's boundary is listed only where a wave doubles the cell. The softest mode there has 82% of its kinetic energy on Al and 15% on Ti, and moves the atoms mostly across the wavevector.", "The spectrum has no gap wider than 6 cm⁻¹."]}, "run_times": {"this_property": ["r²SCAN single point, 36 runs: from 19 s (46 atoms, 128 k-points) to 4.5 min (92 atoms, 64 k-points) on 16 vCPUs, summing to 1.7 h.", "phonopy, phonon spectrum and thermal properties from given force constants (46 atoms): 3 s on 4 vCPUs (AMD EPYC).", "phonopy, phonon density of states from given force constants (46 atoms): 2 s on 4 vCPUs (AMD EPYC).", "phonopy, phonon dispersion from given force constants (46 atoms): 2 s on 4 vCPUs (AMD EPYC).", "Together these used 27 vCPU-hours."]}}